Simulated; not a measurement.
{"formula": "SrCoI4", "space_group": "I4_1/amd", "property": "orbital make-up of the electronic states", "method": {"name": "r²SCAN+U+rVV10 (U = 2.3 eV on Co), with Löwdin's projections of the states", "program": "our DFT code", "known_error": "In our tests on eleven compounds of Cr to Ni, VASP's U, which acts on other orbitals than our DFT code's, gave the d states 1 to 9 points more of the valence edge, in one made the lowest empty state another band's, and moved the d states' centre up by up to 0.4 eV and the anion's p down by up to 0.6 in the five where those were compared, while another choice of orbitals often changes a share by 10 to 60% of itself."}, "notes": ["Our DFT code projects the states on free atoms' orbitals, made orthogonal by Löwdin's method, and our own script averages over energy, so counts and shares are approximate.", "A shell's centre is the mean energy of the middle 80% of its filled states, over all its element's atoms, and its marks are the means around their 10% and 90% points. Its count includes its share of the bonds, so a formally empty shell has one too.", "Energies are from the valence-band top, and states are counted down to −12 eV, or −17 for I 5p. A shell may have gaps between its marks, so its centre is a mean and needn't be a level. Weight in a distant band can pull a mark far out, and the centre too.", "The U lowers the filled states of the shell that it acts on and raises the empty ones, so these figures depend on its size.", "The shares of the highest filled and the lowest empty state are means over any states that are degenerate with them. Those within 0.3 eV can differ, since a flatter band nearby can outweigh that state.", "The rest of the states lies in shells that aren't named, such as most elements' outer s, or in no orbital, as between the atoms. Most metals' empty p shells aren't projected on, so their neighbours' counts and shares take in part of that weight.", "The empty d shell of Sr is projected on for the shares, and not for the counts.", "The d shell of Sr is wide enough to take in part of the neighbours' states, so its weight in the filled states can be too high.", "These states are calculated without spin–orbit coupling, which would split I 5p.", "The remaining notes are on the crystal's structure and ground state.", "In our tests on five chlorides and bromides, the gap in r²SCAN with a U was up to 1.5 eV too narrow.", "With spin–orbit coupling a gap in r²SCAN+U+rVV10 is usually too narrow, so it needn't be nearer the real one than the gap without.", "r²SCAN+U+rVV10 can choose the wrong magnetic order, or give one to a crystal that really has none."], "caution": "The crystal's structure or ground state is in some doubt; see the notes after the results.", "values": {"filled_shells": {"Co 3d": {"electrons_per_atom": 7.4, "centre_eV": -3.53, "lower_mark_eV": -4.9, "upper_mark_eV": -1.1}, "I 5p": {"electrons_per_atom": 5.6, "centre_eV": -1.23, "lower_mark_eV": -3.0, "upper_mark_eV": -0.2}}, "shares_within_0.3_eV_of_the_valence_band_top_percent": {"I 5p": 92, "Co 3d": 6, "Sr 4d": 1, "the rest": 1}, "shares_within_0.3_eV_of_the_conduction_band_bottom_percent": {"Co 3d": 82, "I 5p": 11, "Sr 4d": 2, "the rest": 5}, "shares_of_the_highest_filled_state_percent": {"I 5p": 88, "Co 3d": 9, "Sr 4d": 2}, "shares_of_the_lowest_empty_state_percent": {"Co 3d": 81, "I 5p": 7, "Sr 4d": 4, "the rest": 7}}, "structure": {"origin_choice": 2, "cell": {"a": 10.458, "c": 9.225}, "sites": [["Sr", "4a", 0, 0.75, 0.125], ["Co", "4b", 0, 0.25, 0.375], ["I", "16h", 0, 0.0635, 0.1902]], "relaxed_in": "r²SCAN+U+rVV10 (U = 2.3 eV on Co)", "starting_structure": "a guess, made by putting other elements into a known structure and scaling its cell"}, "ground_state": {"method": "r²SCAN+U+rVV10", "program": "our DFT code", "energy_above_hull_meV_per_atom": 62, "magnetic_order": "antiferromagnetic"}, "notes_on_the_results": {"notes": ["The remaining notes are on the crystal's structure and ground state.", "The electrons with a U may settle in several states, and this is the lowest that a search found in this cell."]}, "run_times": {"this_property": ["Our DFT code, r²SCAN+U+rVV10 single point with density of states, 2 runs (12 atoms, 4×4×4 k-mesh, 8×8×8 k-mesh for the density of states, spin-polarised): 2.3 to 2.9 min each on 16 vCPUs (Intel Xeon).", "Of these, the runs added for the analysis of the shells (methods run: r²SCAN+U+rVV10) used 46 vCPU-minutes.", "Of these, the runs added for the analysis of the band edges (methods run: r²SCAN+U+rVV10) used 37 vCPU-minutes.", "A calculation may also rest on runs that weren't added for it."]}}